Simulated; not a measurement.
{"formula": "La4RuPd", "space_group": "C2/c", "property": "electric field gradients and quadrupole couplings", "method": {"name": "r²SCAN", "program": "our DFT code", "known_error": "In our tests on 74 crystals, none a known magnet or with a U, 83 quadrupole couplings lay typically 10% from the measured ones, but small ones can be far off, and in four salts with nearly degenerate d orbitals Fe's Mössbauer splittings were mostly 1.6 to 3 times too large."}, "notes": ["The gradients are for atoms at rest. Vzz is the tensor's principal value of largest size. A coupling is the size of eQVzz/h, for the isotope's tabulated quadrupole moment Q (Stone, IAEA, INDC(NDS)-0833, 2021). A site's number counts its element's sites in the structure's order.", "The gradient at Pd is what is left of large parts that cancel. In our repeats of gradients over 0.3 × 10²¹ V/m² that passed our other checks, our DFT code's and VASP's sizes differed by over a quarter at 3 of 36 sites of Pd and 12 of 55 of Pt.", "The gradients are those of the magnetic state, whose order, uneven filling of the orbitals or slight distortion can give a site a gradient or an asymmetry that the structure's symmetry forbids. Where it makes a site's atoms differ, the largest is given. An NQR line leaves out the hyperfine field of that order, which would split it."], "caution": "Some of these results are doubtful; see the notes after them.", "values": {"sites": {"La1": {"Vzz_1e21_V_per_m2": -9.72, "asymmetry": 0.31, "Vzz_axis": "at 80° to its shortest bond (to Ru)", "isotope": "139La", "quadrupole_coupling_size_MHz": 48.4, "highest_NQR_line_MHz": 10.3}, "La2": {"Vzz_1e21_V_per_m2": 6.4, "asymmetry": 0.93, "Vzz_axis": "at 77° to its shortest bond (to Pd)", "isotope": "139La", "quadrupole_coupling_size_MHz": 31.9, "highest_NQR_line_MHz": 6.2}, "Ru": {"Vzz_1e21_V_per_m2": 11.2, "asymmetry": 0.35, "isotope": "101Ru", "quadrupole_coupling_size_MHz": 124, "highest_NQR_line_MHz": 36.4}, "Pd": {"Vzz_1e21_V_per_m2": 12.3, "asymmetry": 0.42, "isotope": "105Pd", "quadrupole_coupling_size_MHz": 196, "highest_NQR_line_MHz": 56.9}}}, "structure": {"cell": {"a": 8.674, "b": 12.734, "c": 6.504, "beta": 102.46}, "sites": [["La", "8f", 0.106, 0.1658, 0.0247], ["La", "8f", 0.1882, 0.4175, 0.4397], ["Ru", "4e", 0, 0.0004, 0.25], ["Pd", "4e", 0, 0.6227, 0.25]], "relaxed_in": "r²SCAN", "starting_structure": "a calculated one from the Alexandria database"}, "ground_state": {"method": "r²SCAN", "program": "our DFT code", "energy_above_hull_meV_per_atom": 37, "magnetic_order": "ferromagnetic"}, "notes_on_the_results": {"notes": ["At Ru and Pd, a coarser mesh of k-points may change the gradient by up to a quarter, or by 0.04 × 10²¹ V/m² where it is small.", "Where the asymmetry is near 1, Vzz's sign and axis say little.", "The remaining notes are on the crystal's structure and ground state.", "DFT often gives a metal weak moments that the real one lacks, so this one's may not be real."]}, "run_times": {"this_property": ["Our DFT code, r²SCAN single point with electric field gradients, 2 runs (12 atoms, spin-polarised): 83 s (270 k-points) and 3.3 min (576 k-points) on 16 vCPUs (AMD EPYC)."]}}